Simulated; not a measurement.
{"material": "amorphous Y₀.₆Zr₀.₄O₁.₇ on GaN", "family": "amorphous insulators on GaN and silicon carbide", "design": {"channel": "GaN", "host": "Y", "guest": "Zr", "share": 0.4, "nitrogen": 0}, "what": "one cell of amorphous Y₀.₆Zr₀.₄O₁.₇", "formula": "Y22Zr15O63", "method": "Quenched from the melt with the learned potential PET-MAD, which also gave the vibrations, and relaxed with its cell in r²SCAN (our DFT code). The gap with vibrations is from one snapshot, so its difference from the gap at rest is noisy. A gap is at Γ. It passes over one filled level for every 20 anions, and up to as many empty ones that are spread over fewer than ten atoms. The optical permittivity is from r²SCAN in VASP.", "check_against_measurements": {"summary": "Barriers for holes were compared with 18 photoemission values from three groups, mostly of simple oxides on GaN. A change of insulator within one group's values was 0.63 eV off, against 1.03 eV for predicting no change, but among the metal oxides alone it was hardly better than predicting no change. Barriers for electrons failed the same check (1.6 eV off, no better than no change), and oxynitrides, the interface's own dipole and the other properties are unchecked.", "properties": {"barrier for holes": {"bar": "missed, with an error in a change of 0.63 eV, where 0.5 was allowed and predicting no change gives 1.03", "least_change_taken_as_resolved": "0.65 eV"}}, "failed": {"barrier for electrons": "an error in a change of 1.63 eV, against a bar of 0.50 and 1.60 for predicting no change"}}, "known_limit": "Against 12 measured cases on GaN and SiC, ten of this method's conduction edges were within about 0.8 eV, as often high as low. MgO's was about 3 eV too low, and that of an oxide of Al and Ti 1.5 eV too high. So a change in the barrier for electrons between insulators was no better than predicting none.", "caveats": ["By our own rule, a cell is partly crystallised if its cations' strongest Bragg peak is over half a perfect crystal's. Glassy ones have 0.15 to 0.4 of it, and some lie between.", "The hybrid's gaps of these glasses can miss those of real films by about 2 eV either way. Silica's is 9.9 eV against a measured 8.9 (Afanas'ev and Stesmans, 2000), and MgO's barriers on GaN are 2.3 eV for holes and 0.1 for electrons, against a measured 1.2 and 2.8 (Supardan and colleagues, 2019)."], "quench_ps": 13.8, "partly_crystallised": false, "density_g_cm3": 5.266, "optical_permittivity_zz": 4.236, "gap_ev": {"r2scan": 4.556, "hse06": 5.65, "dielectric_dependent_pbe0": 6.286, "dielectric_dependent_pbe0_with_vibrations": 5.961}, "cations": {"Y": {"anions_around": 6.5, "median_bond_angstrom": 2.287}, "Zr": {"anions_around": 6.467, "median_bond_angstrom": 2.133}}, "largest_force_left_ev_angstrom": 0.032, "structure_from_learned_potential": {"lattice_angstrom": [[11.176, 0.0, 0.0], [0.0, 11.176, 0.0], [0.0, 0.0, 11.176]], "sites_fractional": [["Zr", 0.5583, 0.657, 0.5994], ["Zr", 0.1597, 0.3181, 0.0024], ["O", 0.1079, 0.9939, 0.0296], ["Y", 0.7963, 0.3129, 0.1886], ["Y", 0.2829, 0.9356, 0.9842], ["O", 0.3952, 0.0485, 0.876], ["Zr", 0.5302, 0.1277, 0.5228], ["Y", 0.7295, 0.9236, 0.5578], ["O", 0.192, 0.7649, 0.0948], ["O", 0.3524, 0.1103, 0.5714], ["Zr", 0.5514, 0.7881, 0.3433], ["O", 0.5392, 0.1709, 0.0658], ["O", 0.2032, 0.4772, 0.092], ["Y", 0.9557, 0.1109, 0.9567], ["O", 0.2478, 0.5774, 0.8433], ["O", 0.8106, 0.8244, 0.0724], ["O", 0.1085, 0.4238, 0.3986], ["Zr", 0.4498, 0.3192, 0.9995], ["O", 0.6873, 0.6573, 0.9556], ["O", 0.1683, 0.7555, 0.6053], ["Y", 0.6629, 0.1281, 0.9175], ["Y", 0.2699, 0.1461, 0.7561], ["O", 0.8081, 0.4563, 0.765], ["O", 0.7575, 0.4486, 0.0362], ["O", 0.937, 0.9229, 0.8877], ["O", 0.68, 0.674, 0.2167], ["O", 0.8368, 0.1967, 0.8188], ["O", 0.6403, 0.9262, 0.9258], ["Y", 0.0007, 0.3189, 0.7388], ["O", 0.8488, 0.1626, 0.3026], ["Zr", 0.6627, 0.486, 0.8853], ["O", 0.8827, 0.4907, 0.2269], ["Y", 0.0759, 0.5294, 0.2368], ["O", 0.6804, 0.3924, 0.3219], ["Y", 0.405, 0.4158, 0.6893], ["Y", 0.3344, 0.6133, 0.0238], ["Zr", 0.2914, 0.7315, 0.7476], ["Zr", 0.2724, 0.8048, 0.2574], ["O", 0.3821, 0.7971, 0.3998], ["Y", 0.9922, 0.8091, 0.3662], ["O", 0.1051, 0.1976, 0.8623], ["O", 0.3273, 0.4052, 0.495], ["Zr", 0.8777, 0.5771, 0.6265], ["Y", 0.3002, 0.9221, 0.5289], ["Y", 0.743, 0.566, 0.3746], ["Y", 0.5883, 0.7953, 0.0662], ["O", 0.1724, 0.6679, 0.3394], ["O", 0.427, 0.808, 0.6478], ["O", 0.8947, 0.2854, 0.574], ["O", 0.5932, 0.3135, 0.8639], ["O", 0.1681, 0.2747, 0.6378], ["O", 0.5398, 0.3097, 0.5819], ["O", 0.4285, 0.7314, 0.1729], ["O", 0.3202, 0.9828, 0.1785], ["O", 0.0393, 0.2385, 0.1068], ["O", 0.7184, 0.1285, 0.5224], ["O", 0.6029, 0.9137, 0.2227], ["Zr", 0.899, 0.1315, 0.4727], ["Y", 0.0415, 0.8855, 0.7173], ["O", 0.1363, 0.7734, 0.8604], ["O", 0.9235, 0.7132, 0.7326], ["Zr", 0.0106, 0.8307, 0.0535], ["O", 0.5131, 0.1861, 0.3541], ["O", 0.3304, 0.3224, 0.8545], ["O", 0.3989, 0.7825, 0.9052], ["O", 0.0485, 0.5136, 0.6705], ["Zr", 0.4155, 0.1543, 0.2066], ["O", 0.9228, 0.9906, 0.6044], ["O", 0.6043, 0.0844, 0.7128], ["O", 0.9705, 0.7005, 0.1974], ["O", 0.9824, 0.9365, 0.2038], ["O", 0.2249, 0.9542, 0.7205], ["O", 0.5541, 0.5407, 0.7386], ["O", 0.5415, 0.952, 0.4765], ["O", 0.4888, 0.497, 0.984], ["O", 0.8408, 0.9321, 0.3954], ["O", 0.6758, 0.7548, 0.4663], ["O", 0.793, 0.1316, 0.0661], ["Y", 0.1258, 0.0827, 0.2289], ["Y", 0.7882, 0.9916, 0.2135], ["O", 0.0707, 0.1453, 0.4168], ["O", 0.6651, 0.7916, 0.7023], ["O", 0.2961, 0.2121, 0.063], ["O", 0.1693, 0.9146, 0.3666], ["Y", 0.5125, 0.9253, 0.779], ["O", 0.9442, 0.6632, 0.968], ["Y", 0.1935, 0.5707, 0.5127], ["Y", 0.7882, 0.7985, 0.8629], ["Zr", 0.0618, 0.5972, 0.843], ["Y", 0.7202, 0.2761, 0.6699], ["O", 0.046, 0.4298, 0.9027], ["O", 0.528, 0.5933, 0.4235], ["O", 0.4399, 0.3446, 0.1861], ["O", 0.9254, 0.6366, 0.4627], ["Y", 0.4943, 0.3937, 0.3698], ["O", 0.3553, 0.5971, 0.6302], ["O", 0.7143, 0.5444, 0.5672], ["Zr", 0.817, 0.6193, 0.1031], ["Zr", 0.1937, 0.2782, 0.458], ["O", 0.2707, 0.1971, 0.3116]]}, "structure_after_r2scan": {"lattice_angstrom": [[11.028, 0.411, 0.378], [0.411, 10.724, -0.164], [0.378, -0.164, 11.583]], "sites_fractional": [["Zr", 0.5582, 0.6308, 0.603], ["Zr", 0.1666, 0.3233, 0.982], ["O", 0.1023, 0.007, 0.0362], ["Y", 0.8243, 0.3156, 0.1869], ["Y", 0.2908, 0.9695, 0.9796], ["O", 0.407, 0.057, 0.85], ["Zr", 0.5177, 0.1558, 0.4984], ["Y", 0.737, 0.9271, 0.5707], ["O", 0.1916, 0.7741, 0.0885], ["O", 0.3378, 0.1073, 0.536], ["Zr", 0.5534, 0.8106, 0.3838], ["O", 0.5348, 0.1348, 0.0541], ["O", 0.2062, 0.4801, 0.0719], ["Y", 0.9616, 0.1337, 0.9623], ["O", 0.2469, 0.5823, 0.8162], ["O", 0.7927, 0.8317, 0.0904], ["O", 0.1454, 0.4207, 0.3937], ["Zr", 0.45, 0.2967, 0.992], ["O", 0.6775, 0.655, 0.9832], ["O", 0.1486, 0.7807, 0.5979], ["Y", 0.6901, 0.096, 0.928], ["Y", 0.2936, 0.1494, 0.7322], ["O", 0.804, 0.4821, 0.7793], ["O", 0.7724, 0.4455, 0.0447], ["O", 0.9092, 0.9448, 0.9089], ["O", 0.6833, 0.6808, 0.2396], ["O", 0.8528, 0.2029, 0.8231], ["O", 0.6166, 0.9055, 0.941], ["Y", 0.9981, 0.3244, 0.7347], ["O", 0.9096, 0.1739, 0.3073], ["Zr", 0.6668, 0.4787, 0.9106], ["O", 0.8935, 0.4957, 0.237], ["Y", 0.0916, 0.5173, 0.233], ["O", 0.6833, 0.3915, 0.313], ["Y", 0.3687, 0.4239, 0.6965], ["Y", 0.3288, 0.6227, 0.9929], ["Zr", 0.2837, 0.7497, 0.7241], ["Zr", 0.2805, 0.7965, 0.2421], ["O", 0.3692, 0.8355, 0.3895], ["Y", 0.9849, 0.8098, 0.3485], ["O", 0.1163, 0.1911, 0.8476], ["O", 0.3971, 0.3385, 0.4709], ["Zr", 0.8464, 0.604, 0.6421], ["Y", 0.2282, 0.9517, 0.5016], ["Y", 0.7524, 0.5615, 0.3833], ["Y", 0.5704, 0.8058, 0.0985], ["O", 0.1696, 0.6699, 0.3316], ["O", 0.4463, 0.7923, 0.6461], ["O", 0.8852, 0.2812, 0.5911], ["O", 0.6155, 0.2903, 0.8851], ["O", 0.1985, 0.3173, 0.6386], ["O", 0.4962, 0.2434, 0.6597], ["O", 0.4184, 0.6896, 0.1569], ["O", 0.3633, 0.9501, 0.1509], ["O", 0.0315, 0.267, 0.1003], ["O", 0.7073, 0.1459, 0.5258], ["O", 0.5875, 0.9255, 0.2507], ["Zr", 0.9059, 0.135, 0.4808], ["Y", 0.026, 0.9142, 0.7353], ["O", 0.124, 0.7879, 0.8583], ["O", 0.927, 0.7387, 0.7424], ["Zr", 0.0116, 0.8356, 0.0509], ["O", 0.534, 0.1793, 0.3244], ["O", 0.3243, 0.3261, 0.8657], ["O", 0.3793, 0.7914, 0.882], ["O", 0.0261, 0.5253, 0.6684], ["Zr", 0.4222, 0.1332, 0.2017], ["O", 0.9271, 0.9886, 0.5933], ["O", 0.6754, 0.0319, 0.7409], ["O", 0.9767, 0.6969, 0.1854], ["O", 0.9655, 0.9408, 0.1971], ["O", 0.2227, 0.9611, 0.7085], ["O", 0.5358, 0.5155, 0.7341], ["O", 0.5555, 0.9642, 0.4956], ["O", 0.4873, 0.4834, 0.981], ["O", 0.8316, 0.9489, 0.3967], ["O", 0.6854, 0.7482, 0.4867], ["O", 0.7953, 0.1401, 0.0843], ["Y", 0.0938, 0.0987, 0.2238], ["Y", 0.7722, 0.0015, 0.2247], ["O", 0.0951, 0.134, 0.4774], ["O", 0.6905, 0.7376, 0.7098], ["O", 0.29, 0.1882, 0.0538], ["O", 0.1451, 0.924, 0.3311], ["Y", 0.5252, 0.9036, 0.7811], ["O", 0.9382, 0.6714, 0.9675], ["Y", 0.1471, 0.5901, 0.5141], ["Y", 0.7842, 0.7893, 0.8845], ["Zr", 0.0555, 0.6099, 0.8295], ["Y", 0.7041, 0.2526, 0.6937], ["O", 0.0495, 0.4355, 0.8891], ["O", 0.5304, 0.603, 0.4259], ["O", 0.4294, 0.3309, 0.1684], ["O", 0.9325, 0.6446, 0.4776], ["Y", 0.4934, 0.4187, 0.3226], ["O", 0.3268, 0.5952, 0.6026], ["O", 0.7192, 0.5141, 0.5638], ["Zr", 0.8184, 0.6258, 0.1154], ["Zr", 0.2264, 0.2659, 0.4618], ["O", 0.2618, 0.1688, 0.3012]]}, "run_times": ["r²SCAN and HSE06 on the channel's crystal in our DFT code (4 atoms): 11 s on 16 vCPUs (Intel Xeon).", "melt, quench and vibrations of the glass with PET-MAD, 6 runs (100 atoms): 1,414 to 1,990 s each on 4 vCPUs (AMD EPYC).", "r²SCAN relaxation of the glass in our DFT code, 6 runs (100 atoms): 198 to 527 s each on 16 vCPUs (AMD EPYC, Intel Xeon).", "levels of the glass in our DFT code, once with HSE06 and twice with dielectric-dependent PBE0, 6 runs (100 atoms): 188 to 588 s each on 16 vCPUs (AMD EPYC, Intel Xeon).", "melt and quench of the insulator on the channel with PET-MAD, 10 runs (285 atoms): 1,338 to 1,732 s each on 16 vCPUs (AMD EPYC, Intel Xeon).", "r²SCAN relaxation of the stack in our DFT code, 10 runs (375 atoms): 435 to 827 s each on 16 vCPUs (AMD EPYC, Intel Xeon)."]}